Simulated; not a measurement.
{"material": "amorphous La₄₉Hf₃₁Al₂₀ oxide", "family": "amorphous high-κ oxides", "design": {"base": "La", "second": "Al", "second_percent": 20, "third": "Hf", "third_percent": 31, "fourth": null, "fourth_percent": 0, "nitrogen": 0}, "nominal_atomic_percent": {"Al": 7.53, "Hf": 11.68, "La": 18.46, "O": 62.34}, "method": "The learned potential PET-MAD-S 1.6 cooled 6 melts of about 100 atoms (starting temperature 4300 to 4500 K) at 95 to 98 K/ps, with its pressure corrected to DFT's, to 45% of their starting temperature, and then to 300 K in a few ps. r²SCAN+rVV10 then relaxed each glass's atoms and volume at 0 K. Springs kept the hot anions from pairing. So fast a quench leaves more disorder than a real glass has, and the composition may really crystallise or unmix. VASP then calculated the cells in r²SCAN+rVV10 at one k-point, without spin. A cell counts as relaxed if no force is over 0.15 eV/Å. A learned potential proposes how the ions follow a strain or a field, and directions in which it slides are pinned. That can leave one cell's modulus a fifth too high. The moduli are Voigt's averages, an upper bound. Neighbours are counted within 1.32 times the cation's usual distance to its three nearest anions, and their means are over the cations. The mean bond length averages each kind of bond's median. The formation energy is from the elements' crystals and molecules, whose runs had their own cutoff and k-meshes, with no correction. The electrons' responses are plain r²SCAN's. The spectrum is of independent electrons on a finer mesh, with the empty bands raised by HSE06's shift. Tauc's line is fitted where α is 30,000 to 200,000 per cm, and no gap is given where it ends well below the cells' lowest transitions. The index is at 633 nm, from ε∞ in a finite field, with that spectrum's dispersion.", "check_against_measurements": {"summary": "Against measurements on dense films and bulk glasses of oxides and oxynitrides, this method's mean error, and its root-mean-square error in a change, were: density 1% low and 5% (45 cases); Young's modulus 18% low and 21% (29 cases); index 1% high and 3% (34 cases); dielectric constant κ 3% low and 37% (76 cases); Tauc gap 13% low and 23% (31 cases, and 1 with no value). Over amorphous materials of all sorts, they were 1% high and 2% for 50 bond lengths, and 1% high and 13% for 53 coordination numbers. No formation energy or thermal conductivity was compared.", "properties": {"density": {"bar": "met", "least_change_taken_as_resolved": "12%"}, "Young's modulus": {"bar": "missed, with an error in a change of 21% (23% among films), against a bar of 11% and 64% for predicting no change", "least_change_taken_as_resolved": "26%"}, "refractive index": {"bar": "missed, with an error in a change of 4.1% among films, against a bar of 3.5% and 19% for predicting no change", "least_change_taken_as_resolved": "7%"}, "dielectric constant κ": {"bar": "missed, with an error in a change of 37% (45% among films), against a bar of 15% and 90% for predicting no change", "least_change_taken_as_resolved": "57%"}, "Tauc gap": {"bar": "missed, with an error in a change of 23%, against a bar of 9% and 39% for predicting no change", "least_change_taken_as_resolved": "26%"}, "mean bond length": {"bar": "missed, with an error in a change of 2.7% among films, against a bar of 2% and 22% for predicting no change", "least_change_taken_as_resolved": "4%"}, "mean coordination number": {"bar": "missed, with an error in a change of 13% (15% among films), against a bar of 10% and 69% for predicting no change", "least_change_taken_as_resolved": "17%"}}}, "known_limit": "In the comparison with measurements, five of nine films with much La or Zr had a calculated κ of 1.6 to 1.8 times the measured one, though two of LaLuO₃ had a third too little. So a rise in κ that comes from adding either may not be real.", "density_g_per_cm3": {"mean": 6.723, "standard_error": 0.053, "cells": 6}, "youngs_modulus_gpa": {"mean": 97.464, "standard_error": 4.757, "cells": 6}, "refractive_index": {"mean": 2.004, "standard_error": 0.004, "cells": 4}, "static_dielectric_constant": {"mean": 20.956, "standard_error": 0.478, "cells": 4}, "tauc_gap_ev": {"mean": 5.491, "standard_error": 0.041, "cells": 4}, "mean_coordination": {"mean": 6.15, "standard_error": 0.063, "cells": 6}, "mean_bond_length_angstrom": {"mean": 2.28, "standard_error": 0.007, "cells": 6}, "formation_energy_ev_per_atom": {"mean": -3.657, "standard_error": 0.006, "cells": 6}, "reuss_lower_bound_on_youngs_modulus_gpa": 86.955, "neighbours": {"Al": {"O": {"number": 4.156, "median_distance_angstrom": 1.771}}, "Hf": {"O": {"number": 5.971, "median_distance_angstrom": 2.082}}, "La": {"O": {"number": 7.072, "median_distance_angstrom": 2.506}}, "O": {"Al": {"number": 0.5, "median_distance_angstrom": 1.771}, "Hf": {"number": 1.118, "median_distance_angstrom": 2.082}, "La": {"number": 2.099, "median_distance_angstrom": 2.506}}}, "spectrum": {"note": "Near and below the gap it includes the defect states that so fast a quench leaves.", "photon_energy_ev": [4.5, 5.0, 5.5, 6.0, 6.5, 7.0, 7.5, 8.0, 8.5], "epsilon_2": [0.0, 0.0, 0.04, 0.365, 1.334, 2.982, 4.055, 4.342, 4.494]}, "notes_on_the_results": {"remarks": ["HSE06's highest filled and lowest empty levels at Γ, which may be a defect's, lie 5.12, 5.17, 5.44, 5.10 eV apart in the cells. It puts the six levels on each side of the gap 1.16 eV further apart, on average, than r²SCAN does.", "Tauc's line is fitted to the cells' mean r²SCAN spectrum of independent electrons, raised by that much, where α is 30,000 to 200,000 cm⁻¹. α first reaches 10,000 cm⁻¹ at 5.65 eV and 100,000 cm⁻¹ at 6.30 eV.", "The cells' own indices are 2.013, 2.011, 1.996, 1.997, and those cells' mean density is 6.733 g/cm³."]}, "run_times": ["melt and quench on the learned potential PET-MAD-S 1.6 (with VASP's single points, to correct its pressure), 6 runs (98 to 101 atoms): 6,155 to 6,948 s each on 4 vCPUs (AMD EPYC).", "r²SCAN+rVV10 relaxation in VASP, 6 runs (98 to 101 atoms): 419 to 3,150 s each on 16 vCPUs (AMD EPYC, Intel Xeon).", "r²SCAN response to a field in VASP, 4 runs (98 to 101 atoms): 2,675 to 4,032 s each on 16 vCPUs (AMD EPYC, Intel Xeon).", "r²SCAN+rVV10 force constants in VASP, 4 runs (98 to 101 atoms): 1,443 to 2,608 s each on 16 vCPUs (AMD EPYC, Intel Xeon).", "r²SCAN+rVV10 elastic constants in VASP, 6 runs (98 to 101 atoms): 1,649 to 4,802 s each on 16 vCPUs (AMD EPYC, Intel Xeon).", "HSE06 levels in VASP, 4 runs (98 to 101 atoms): 333 to 574 s each on 16 vCPUs (AMD EPYC, Intel Xeon).", "r²SCAN optical spectrum in VASP, 4 runs (98 to 101 atoms): 905 to 1,526 s each on 16 vCPUs (AMD EPYC, Intel Xeon)."]}